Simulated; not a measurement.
{"formula": "LaPdSiN", "space_group": "P4/nmm", "property": "relaxed structure and formation energy", "method": {"name": "r²SCAN", "program": "dft", "known_error": "On compounds other than oxides and halides in our tests, it missed measured formation enthalpies by 0.06 eV per atom and volumes by 1.6% on average. Its competing phases and elements may have used any of our builds. Put on one zero, their energies agreed within 0.13 meV per atom in nine of ten, but about one magnetic run in fifty ended in another state."}, "notes": ["A learned potential took the relaxation's first steps, and DFT finished it. No distortion of lower symmetry was looked for, except any that an order of spins or orbitals brings, so the crystal may be unstable against one.", "The hull is built from a list of measured and predicted phases of these elements, in the same method. Most of those were relaxed by a learned potential and then loosely by DFT, which in a few left the potential's cell as it was.", "In our tests the cohesive energies of 22 transition metals missed by 0.4 eV per atom on average, and a compound carries its elements' errors in proportion.", "The states at the Fermi level are averaged over about 0.1 eV.", "Our list of phases has no other structure of this formula, so none was compared."], "values": {"formation_energy_eV_per_atom": -1.258, "energy_above_hull_meV_per_atom": 0, "cohesive_energy_eV_per_atom": 5.63, "band_gap_eV": 0.0, "states_at_fermi_level_per_eV_per_atom": 0.41, "unenhanced_sommerfeld_coefficient_mJ_per_K2_per_mol_of_atoms": 0.96, "density_g_per_cm3": 7.13, "volume_Å3_per_atom": 16.74, "magnetic_order": "none", "dimensions_of_bonding": 3, "is_polar": false, "nearest_neighbours_Å": {"Si–N": 1.74, "Pd–Si": 2.42, "La–N": 2.43}, "neighbours": {"La": "5 N (1 at 2.43 and 4 at 2.81 Å), 4 Si at 3.21 Å, 4 Pd at 3.56 Å and 8 La (4 at 3.83 and 4 at 3.96 Å)", "Pd": "4 Si at 2.42 Å, 4 Pd at 2.80 Å and 4 La at 3.56 Å", "Si": "1 N at 1.74 Å, 4 Pd at 2.42 Å and 4 La at 3.21 Å", "N": "1 Si at 1.74 Å and 5 La (1 at 2.43 and 4 at 2.81 Å) [NSiLa₅ octahedron, uneven bonds, angles 86 to 94°]"}, "shortest_distances_of_other_pairs_Å": {"Si–Si": 3.96}, "lowest_mixture_of_other_formulas": [{"formula": "La5Si3N9", "space_group": "Cmce", "share_of_atoms": 0.472, "formation_energy_eV_per_atom": -1.586, "structure_is_from": "the Materials Project"}, {"formula": "LaPd2Si2", "space_group": "I4/mmm", "share_of_atoms": 0.278, "formation_energy_eV_per_atom": -0.958, "structure_is_from": "the Materials Project"}, {"formula": "LaPd3Si", "space_group": "P4mm", "share_of_atoms": 0.139, "formation_energy_eV_per_atom": -0.915, "structure_is_by_analogy": true}, {"formula": "LaPd2Si", "space_group": "Cmcm", "share_of_atoms": 0.111, "formation_energy_eV_per_atom": -0.954, "structure_is_from": "OQMD"}], "energy_above_that_mixture_meV_per_atom": -10}, "structure": {"origin_choice": 2, "cell": {"a": 3.962, "c": 8.529}, "sites": [["La", "2c", 0.25, 0.25, 0.3468], ["Pd", "2a", 0.75, 0.25, 0], ["Si", "2c", 0.25, 0.25, 0.8361], ["N", "2c", 0.25, 0.25, 0.6316]], "relaxed_in": "r²SCAN", "before_relaxation": {"source": "a calculated one from the Alexandria database", "space_group": "P4/nmm", "origin_choice": 2, "cell": {"a": 3.977, "c": 8.564}, "sites": [["La", "2c", 0.25, 0.25, 0.347], ["Pd", "2a", 0.75, 0.25, 0], ["Si", "2c", 0.25, 0.25, 0.8345], ["N", "2c", 0.25, 0.25, 0.6297]]}}, "notes_on_the_results": {"notes": ["Through its 5 N, La shares edges with 8 La, and corners with 4 La (La–N–La 172°). That count leaves out Pd and Si.", "The formation energy is relative to double hcp La, fcc Pd (ferromagnetic in r²SCAN, unlike the real metal; the moments lower that metal by about 10 meV per Pd atom), diamond Si and N₂ molecules.", "No lower state came from starting with parallel or opposed spins. The first, coarse run had moments, which died in the relaxation."]}, "run_times": {"relaxation_and_ground_state": ["The learned potential PET-MAD, first guess at the structure, which DFT may not use (8 atoms): 10 s on 4 vCPUs (Intel Xeon).", "r²SCAN single point, 8 runs: from 11 s to 21 s (both of those: 8 atoms, 256 k-points, spin-polarised, light settings) on 4 vCPUs (AMD EPYC), summing to 1.9 min.", "r²SCAN single point, 2 runs (16 atoms, 128 k-points, spin-polarised, light settings): 8 s each on 16 vCPUs (AMD EPYC).", "r²SCAN relaxation, 3 runs (8 atoms): from 13 s to 15 s (both of those: 294 k-points, spin-polarised, 6 steps) on 16 vCPUs (AMD EPYC), summing to 41 s.", "r²SCAN single point with band energies (8 atoms, 384 k-points, bands at 164 k-points): 17 s on 4 vCPUs (AMD EPYC).", "Together these used 25 vCPU-minutes."]}}